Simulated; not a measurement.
{"formula": "GdPdZn", "space_group": "P-62m", "property": "magnetic moments under pressure", "method": {"name": "r²SCAN, from cells of slightly less and more volume with the shape and atoms relaxed, at 0 K", "program": "dft", "known_error": "In our tests of r²SCAN on three strongly magnetic metals, the net moment's fall with pressure was within 12% of the measured one in two of them, but three times too small in YFe₂, and in 29 crystals whose d ln m/d ln V was 1 or more, another meta-GGA found no magnetic order in half, and typically differed by a factor of two in the rest."}, "notes": ["The remaining notes are on the crystal's structure and ground state.", "A real form can lie above another if it is made at high pressure or temperature. DFT can also misrank two forms, as r²SCAN puts rutile above anatase, and hcp Co above bcc.", "A non-collinear magnetic order, of which none was calculated, may be lower.", "r²SCAN can choose the wrong magnetic order in a metal."], "caution": "The crystal's structure or ground state is in some doubt; see the notes after the results.", "structure": {"cell": {"a": 7.306, "c": 3.866}, "sites": [["Gd", "3f", 0.4068, 0, 0], ["Pd", "1a", 0, 0, 0], ["Pd", "2d", "1/3", "2/3", 0.5], ["Zn", "3g", 0.753, 0, 0.5]], "relaxed_in": "r²SCAN", "starting_structure": "a calculated one from the Materials Project"}, "values": {"log_moment_slope_with_log_volume": 0.03, "hydrostatic_bulk_modulus_GPa": 92.7}, "ground_state": {"method": "r²SCAN", "program": "dft", "energy_above_hull_meV_per_atom": 10, "magnetic_order": "antiferromagnetic"}, "notes_on_the_results": {"notes": ["With 2% less and more volume (steps of 0.02 in ln V), and the shape and atoms relaxed, in the same magnetic order, the pressure changes by +1.94 and −1.77 GPa, which is a bulk modulus of 92.7 GPa. Each 1% of volume changes a by 0.32% and c by 0.36%.", "The integral of the spin density's size, which is 2.48 μB per atom, changes by −0.06% when squeezed and by +0.06% when stretched, so d ln m/d ln V is 0.03.", "The remaining notes are on the crystal's structure and ground state.", "The crystal lies 10 meV per atom above another structure of this formula, one built by analogy with a form of CePdZn, in space group Pnma."]}, "run_times": {"this_property": ["r²SCAN relaxation in a fixed cell, 8 runs (18 atoms, 245 k-points, spin-polarised): from 81 s (1 step) to 3.5 min (4 steps) on 16 vCPUs (AMD EPYC), summing to 17 min."]}}